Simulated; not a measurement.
{"formula": "PdGe", "space_group": "Pnma", "property": "Seebeck coefficient against doping and temperature", "of": {"carriers": "electrons"}, "method": {"name": "Boltzmann equation at a constant relaxation time, on HSE06's bands with spin–orbit coupling, as our own script fitted them to its levels and r²SCAN's", "program": "The DFT code and BoltzTraP2 26.3.1", "known_error": "In our tests on five undoped semimetals at 300 K, it had the wrong sign in two, and missed the measured coefficients by 8 to 79 μV/K, while it gave another, Fe₂VAl, a false gap of about 1 eV. In later tests with the DFT code on ScAs and WSi₂, whose bands overlap by over 1 eV, it had the right signs, and missed their small coefficients by up to 7 μV/K. Our only test on a doped crystal whose bands overlap by over 0.1 eV in r²SCAN was Cu₃SbSe₄, which is really a semiconductor, and there it missed measured coefficients by up to 370 μV/K."}, "notes": ["Each mass is that of one parabolic band with as many electrons and the same conductivity or Seebeck coefficient. Those are of the electrons alone, and count the undoped crystal's own among them.", "The values without an axis are for grains of all orientations side by side.", "While one sign of carrier conducts, the coefficient depends on how the relaxation time changes with energy, and not on its length. The second set of values has scattering in proportion to the density of states, which in doped crystals missed measurements by more, nearly always falling short, and sometimes had the wrong sign. Among undoped semimetals it had the measured sign in CoSi, NbP, NbAs, TaAs and ScAs, but on r²SCAN's bands not in Fe₂VAl.", "Doping only moves the Fermi level in the static crystal's bands, which is crude at 10²¹ per cm³. Phonon drag and polarons are left out, and whether the crystal can be so doped or so heated isn't calculated."], "caution": "Some of these results are doubtful; see the notes after them.", "values": {"seebeck_coefficient_microvolt_per_K": null}, "structure": {"cell": {"a": 5.764, "b": 3.572, "c": 6.27}, "sites": [["Pd", "4c", 0.0032, 0.25, 0.191], ["Ge", "4c", 0.1853, 0.25, 0.5786]], "relaxed_in": "r²SCAN", "starting_structure": "a measured one from the Crystallography Open Database"}, "ground_state": {"method": "r²SCAN", "program": "dft", "energy_above_hull_meV_per_atom": 0, "magnetic_order": "none"}, "notes_on_the_results": {"notes": ["The interpolation misses further points by about 22 meV, which is more than our check allows. So the figures are only a guide, and aren't counted as this crystal's values.", "The bands are r²SCAN's, corrected by a fit to HSE06's own levels at 54 k-points. Near the edges the fit misses a point that is left out of it by about 10 meV, on average.", "The bands have an overlap of 2.60 eV, against an overlap of 2.24 eV in r²SCAN with spin–orbit coupling. A narrow gap or an overlap can change much with the method, and these results with it. HSE06 was made self-consistent on a thin k-mesh, which can widen a narrow gap by about 0.05 eV.", "Within 0.3 eV of their bottom, the conduction bands have minima at a point near k = (0.03, 0.44, 0.15) (4 valleys). Here k is in the reciprocal axes of the conventional cell. Valleys with a barrier of under 15 meV between them count as one.", "BoltzTraP2 interpolated the bands from 840 k-points that symmetry leaves distinct, and misses further points in and around the overlap by about 22 meV.", "If the real crystal has a gap, even HSE06 may leave it too narrow or closed, since the structure was relaxed without one, which can move the bonds that set it.", "The undoped crystal's own electrons and holes change the coefficient by 10 μV/K or more up to 10²¹ per cm³ at 300 K, up to 10²¹ at 600 K and up to 10²¹ at 900 K, and the second set's often at heavier doping and lower temperature too. Those values hang on the overlap, and on giving electrons and holes the same relaxation time.", "The undoped values hang on the overlap, and the coefficient above all on the assumption that electrons and holes have the same relaxation time. At 300, 600 and 900 K the two sets disagree even in its sign, so the bands alone don't settle it.", "The highest power factor is sought among the dopings of 10¹⁷ to 10²¹ per cm³ that give the coefficient the carriers' own sign, and leave the Fermi level within 0.5 eV of the overlap. At 600 and 900 K it is still rising at one of those limits. At 300, 600 and 900 K its coefficient is under 100 μV/K in size, so the carriers' own conduction of heat would leave a poor thermoelectric."]}, "run_times": {"this_property": ["r²SCAN+SOC single point with band energies, 14 runs (8 atoms, 400 k-points): from 17 s (bands at 12 k-points) to 27 s (bands at 85 k-points) on 16 vCPUs (AMD EPYC), summing to 5.5 min.", "Gaussian-process model of a hybrid's correction to the bands, 4 runs: 1 to 2 s each on 4 vCPUs, summing to 6 s.", "HSE06+SOC single point with band energies, 3 runs (8 atoms, 45 k-points, light settings): from 4.4 min (bands at 12 k-points) to 6.6 min (bands at 18 k-points) on 16 vCPUs (AMD EPYC), summing to 16 min.", "BoltzTraP2, band interpolation and Boltzmann transport (8 atoms, 10 bands, 840 irreducible k-points): 31 s on 4 vCPUs (Intel Xeon).", "BoltzTraP2, band interpolation and search for valleys (8 atoms, 10 bands, 840 irreducible k-points): 29 s on 4 vCPUs (Intel Xeon).", "Together these used 5.9 vCPU-hours."]}}